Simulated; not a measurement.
{"formula": "Mg4Pd5Au", "space_group": "P4/mmm", "property": "electric field gradients and quadrupole couplings", "method": {"name": "r²SCAN", "program": "our DFT code", "known_error": "These runs use's own PAW data, which differ from the ground state's."}, "notes": ["The gradients are for atoms at rest. Vzz is the tensor's principal value of largest size. A coupling is the size of eQVzz/h, for the isotope's tabulated quadrupole moment Q (Stone, IAEA, INDC(NDS)-0833, 2021). A site's number counts its element's sites in the structure's order.", "Spin–orbit coupling is left out, which can move the gradients at and beside Au. In our tests it moved some heavy elements' by next to nothing, and Bi's in Bi₂Se₃ by over half."], "structure": {"cell": {"a": 3.21, "c": 15.327}, "sites": [["Mg", "2g", 0, 0, 0.0999], ["Mg", "2g", 0, 0, 0.3018], ["Pd", "1c", 0.5, 0.5, 0], ["Pd", "2h", 0.5, 0.5, 0.1988], ["Pd", "2h", 0.5, 0.5, 0.3942], ["Au", "1b", 0, 0, 0.5]], "relaxed_in": "r²SCAN", "starting_structure": "a calculated one from the Alexandria database"}, "values": {"sites": {"Mg1": {"Vzz_1e21_V_per_m2": 0.36, "asymmetry": 0.0, "isotope": "25Mg", "quadrupole_coupling_size_MHz": 1.71, "highest_NQR_line_MHz": 0.514}, "Mg2": {"Vzz_1e21_V_per_m2": 0.47, "asymmetry": 0.0, "isotope": "25Mg", "quadrupole_coupling_size_MHz": 2.26, "highest_NQR_line_MHz": 0.679}, "Pd1": {"Vzz_1e21_V_per_m2": -2.08, "asymmetry": 0.0, "isotope": "105Pd", "quadrupole_coupling_size_MHz": 33.2, "highest_NQR_line_MHz": 9.95}, "Pd2": {"Vzz_1e21_V_per_m2": -2.7, "asymmetry": 0.0, "isotope": "105Pd", "quadrupole_coupling_size_MHz": 43.1, "highest_NQR_line_MHz": 12.9}, "Pd3": {"Vzz_1e21_V_per_m2": -0.36, "asymmetry": 0.0, "isotope": "105Pd", "quadrupole_coupling_size_MHz": 5.74, "highest_NQR_line_MHz": 1.72}, "Au": {"Vzz_1e21_V_per_m2": 1.66, "asymmetry": 0.0, "Vzz_axis": "along c (towards a neighbouring Mg)", "isotope": "197Au", "quadrupole_coupling_size_MHz": 22.0, "highest_NQR_line_MHz": 11.0}}}, "ground_state": {"method": "r²SCAN", "program": "our DFT code", "energy_above_hull_meV_per_atom": 39, "magnetic_order": "none"}, "notes_on_the_results": {"notes": ["By Löwdin's projections in our DFT code, Au's d orbitals hold 9.79 electrons, and dxy + dx²−y² − (dxz + dyz)/2 − dz² is +0.02, with z along the axis of Vzz. These counts move charge from anions to cations, so they compare only between sites with like neighbours, and to about 0.03 electron. A positive imbalance makes Vzz more positive, but uneven p orbitals, which aren't counted, often outweigh it.", "The gradient at Pd1, Pd2 and Pd3 is what is left of large parts that cancel. In our repeats of gradients over 0.3 × 10²¹ V/m² that passed our other checks, our DFT code's and VASP's sizes differed by over a quarter at 3 of 36 sites of Pd.", "The gradient at Au is less sure than the known error says. Those of linear gold(I) were 11 to 38% too small, and those of square-planar gold(III) up to 1.9 mm/s off, most of all where the measured one is near zero.", "At Mg1, Mg2, Pd1, Pd2 and Pd3, a coarser mesh of k-points may change the gradient by up to a quarter, or by 0.04 × 10²¹ V/m² where it is small."]}, "run_times": {"this_property": ["Our DFT code, r²SCAN single point with electric field gradients (10 atoms, 2,592 k-points): 3.0 min on 4 vCPUs (Intel Xeon).", "Our DFT code, r²SCAN single point with electric field gradients on a coarser k-mesh as a check (10 atoms, 1,176 k-points): 30 s on 4 vCPUs (Intel Xeon).", "Our DFT code, r²SCAN single point (10 atoms, 576 k-points): 23 s on 4 vCPUs (AMD EPYC).", "Together these used 15 vCPU-minutes."]}}